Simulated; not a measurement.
{"formula": "Mg2MnWO6", "space_group": "R3", "property": "lattice thermal conductivity", "of": {"temperature_K": 300}, "method": {"name": "the phonons' Boltzmann equation with three-phonon, four-phonon and isotope scattering but none by spins, and wave-like tunnelling between branches, on forces from r²SCAN+U", "program": "The DFT code, phono3py 4.13 and FourPhonon 1.3, with our own scripts for the force constants", "known_error": "In our test of r²SCAN near 300 K on 44 crystals that are bonded in three dimensions, it lay typically 13% above single crystals' measured values and 50% above polycrystals', and one in ten was off by a factor of 2. None of those was a metal or a magnet, or held hydrogen."}, "notes": ["The crystal is taken as perfectly ordered, and any mixing of its elements on one kind of site, as in a solid solution, would usually lower the conductivity, and greatly if their masses differ widely.", "The conductivity is a mean over directions, for the perfect lattice as it is at 0 K, whether or not that survives to this temperature.", "The force constants were fitted to the forces in 70 randomly displaced supercells, with Born charges found by perturbation theory with PBEsol+U, on the crystal as relaxed in that, with a U of 3.9 eV on Mn and 6.2 eV on W.", "The forces are those of the antiferromagnetic state that was calculated, at 0 K. Heat that the spins carry is left out, and so is their scattering of phonons. That scattering would lower the lattice's part, above all where the spins are disordered. In our test at 300 K, MnF₂, MnO and MnTe, and NiO and Fe₂O₃ with a U, came out at 0.7 to 1.4 times their measured conductivities, but Cr₂O₃ at 3.4 times.", "The strongest bonds set the cubic forces' share, which says little of a loosely held atom.", "The carriers' medians are weighted by the heat that each mode carries, and that of the free path needn't be the product of the other two. These medians follow whichever modes still carry the heat, so more scattering can raise them.", "Branches are counted from the lowest at each wavevector.", "The phonons' mesh has 1,089 wavevectors, and a listed mode's share of the heat is that of all its equivalent wavevectors together. The modes nearest Γ also stand for the longer waves that the mesh misses, so their shares, and those of the lowest frequencies, depend on the mesh.", "Tunnelling between branches is in the conductivity, and is left out of the shares of the heat and of the medians.", "An element's sites are numbered in the order in which the structure lists them.", "The heat capacity and the diffusivity too are the vibrations' alone.", "Wavevectors q are in the reciprocal axes of the conventional cell.", "The values leave out spin–orbit coupling.", "The remaining notes are on the crystal's structure and ground state.", "In our tests on oxides of divalent Mn or Ni, the gap in r²SCAN with a U was mostly too narrow, by up to 1.8 eV.", "With spin–orbit coupling a gap in r²SCAN+U is usually too narrow, so it needn't be nearer the real one than the gap without.", "r²SCAN+U can choose the wrong magnetic order, or give one to a crystal that really has none."], "structure": {"cell": {"a": 5.182, "c": 14.025}, "sites": [["Mg", "3a", 0, 0, 0], ["Mg", "3a", 0, 0, 0.4999], ["Mn", "3a", 0, 0, 0.2167], ["W", "3a", 0, 0, 0.7035], ["O", "9b", 0.0035, 0.6424, 0.4338], ["O", "9b", 0.0077, 0.291, 0.6093]], "relaxed_in": "r²SCAN+U (U = 1.7 eV on Mn and 3 eV on W)", "starting_structure": "a calculated one from the Materials Project"}, "values": {"conductivity_W_per_m_K": 6.0, "conductivity_by_axis_W_per_m_K": {"a": 6.1, "b": 6.1, "c": 5.9}, "isotopically_pure_conductivity_W_per_m_K": 6.0, "conductivity_in_100_nm_grains_W_per_m_K": 3.7, "conductivity_by_axis_within_one_100_nm_grain_W_per_m_K": {"a": 3.8, "b": 3.8, "c": 3.5}, "frequency_below_which_heat_is_carried_in_100_nm_grains_cm-1": {"50%": 79, "90%": 181}, "percent_of_heat_by_the_lowest_three_branches_in_100_nm_grains": 85, "lattice_thermal_diffusivity_mm2_per_s": 2.1, "isochoric_heat_capacity_MJ_per_m3_K": 2.87, "heat_carriers": {"median_free_path_nm": 49, "median_speed_km_per_s": 3.4, "median_lifetime_ps": 12, "percent_of_heat_capacity_that_carries_half_the_heat": 0.47}, "frequency_below_which_heat_is_carried_cm-1": {"50%": 62, "90%": 122}, "percent_of_heat_by_frequency_cm-1": {"0 to 25": 4, "25 to 50": 34, "50 to 75": 25, "75 to 100": 20, "100 to 125": 7, "125 to 150": 1, "150 to 175": 2, "175 to 200": 1, "200 to 225": 0, "225 to 250": 0, "over 250": 5}, "percent_of_heat_by_branch": {"1": 22, "2": 41, "3": 28, "4": 1, "5": 2, "6": 1, "7 to 30": 5}, "modes_that_carry_the_most_heat": [{"branch": 3, "at": "q = (1/11, 0, 0)", "equivalent_wavevectors": 6, "frequency_cm-1": 45, "speed_km_per_s": 6.5, "lifetime_ps": 29, "percent_of_heat": 7.5}, {"branch": 2, "at": "q = (1/11, 0, 1/3)", "equivalent_wavevectors": 6, "frequency_cm-1": 40, "speed_km_per_s": 3.7, "lifetime_ps": 72, "percent_of_heat": 6.0}, {"branch": 2, "at": "q = (1/11, 0, 0)", "equivalent_wavevectors": 6, "frequency_cm-1": 25, "speed_km_per_s": 3.8, "lifetime_ps": 68, "percent_of_heat": 5.8}, {"branch": 3, "at": "q = (0, 0, 1/3)", "equivalent_wavevectors": 2, "frequency_cm-1": 51, "speed_km_per_s": 6.2, "lifetime_ps": 39, "percent_of_heat": 4.1}, {"branch": 2, "at": "q = (0, 1/11, 1/3)", "equivalent_wavevectors": 6, "frequency_cm-1": 39, "speed_km_per_s": 3.6, "lifetime_ps": 41, "percent_of_heat": 3.2}, {"branch": 1, "at": "q = (1/11, 0, 0)", "equivalent_wavevectors": 6, "frequency_cm-1": 21, "speed_km_per_s": 3.2, "lifetime_ps": 49, "percent_of_heat": 3.1}, {"branch": 1, "at": "q = (0, 1/11, 1/3)", "equivalent_wavevectors": 6, "frequency_cm-1": 38, "speed_km_per_s": 3.7, "lifetime_ps": 36, "percent_of_heat": 3.0}, {"branch": 2, "at": "q = (1/11, 1/11, 0)", "equivalent_wavevectors": 6, "frequency_cm-1": 44, "speed_km_per_s": 3.6, "lifetime_ps": 38, "percent_of_heat": 2.4}], "heat_capacity_weighted_anharmonic_linewidth_percent_of_frequency": 2.0, "cubic_forces_at_classical_thermal_displacements_percent_of_harmonic": 16, "four_phonon_percent_of_heat_carrying_phonons_scattering": 5, "tunnelling_percent_of_conductivity": 5}, "ground_state": {"method": "r²SCAN+U", "program": "dft", "energy_above_hull_meV_per_atom": 17, "magnetic_order": "antiferromagnetic"}, "notes_on_the_results": {"notes": ["The conductivity would be 5% higher without four-phonon scattering, and unchanged in the relaxation-time approximation.", "Our own correction for the longest sound waves, which phono3py's mesh samples poorly, gives 15% of the conductivity.", "The grains' walls are taken to scatter every phonon. The conductivity in grains includes 0.32 W/(m K) of tunnelling, which was calculated again with the walls' scattering added to the modes' widths. The values by axis within one grain include tunnelling.", "Tunnelling isn't calculated again for the mean values without four-phonon scattering and with one isotope of each element, but is held at 0.31 W/(m K).", "By the fitted force constants, the lowest optical mode at Γ is 157 cm⁻¹, moving the atoms mostly along c, with 69% of its kinetic energy on Mn and 11% on W; and the lowest mode of the waves that double the cell, at q = (0, 0, 3/2), is 90 cm⁻¹, moving the atoms mostly perpendicular to c, with 66% of its kinetic energy on W and 21% on O (13% on O1). A mode can be low because its atoms are heavy, so these shares needn't show which atom is held most loosely.", "A separate calculation of its harmonic spectrum, by frozen waves, found no imaginary mode at its own wavevectors."]}, "run_times": {"this_property": ["Drawing of randomly displaced supercells: 3 s on 4 vCPUs (AMD EPYC).", "r²SCAN+U single point, 2 runs (100 atoms, 4 k-points, spin-polarised): 20 to 21 s each on 16 vCPUs (AMD EPYC).", "r²SCAN+U single point, 72 runs (spin-polarised): from 20 s (60 atoms, 6 k-points) to 3.6 min (100 atoms, 2×2×2 k-mesh) on 4 vCPUs, summing to 94 min.", "PBEsol+U single point (20 atoms, 49 k-points, spin-polarised): 3 s on one H100 GPU.", "PBEsol+U single point (20 atoms, 196 k-points, spin-polarised): 36 s on 4 vCPUs (Intel Xeon 6975P-C).", "PBEsol+U relaxation (20 atoms, 49 k-points, spin-polarised, 6 steps): 12 s on 4 vCPUs (Intel Xeon 6975P-C).", "PBEsol+U single point with band energies, 3 runs (20 atoms, 196 k-points, spin-polarised): from 34 s (bands at 15 k-points) to 3.2 min (bands at 48 k-points) on 4 vCPUs, summing to 4.6 min.", "PBEsol+U DFPT permittivity and Born charges with their ground state (20 atoms, 81 k-points, further k-points of its own for the field's response, spin-polarised): 24 s on 16 vCPUs (AMD EPYC).", "phono3py and FourPhonon, phonon Boltzmann transport with three-phonon scattering and randomly sampled four-phonon processes, after a fit of force constants to given forces (10 atoms, 1,089 three-phonon q-points): 4.0 min on 16 vCPUs (AMD EPYC).", "Together these used 8.0 vCPU-hours and 3 s of an H100."]}}